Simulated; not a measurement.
{"property": "XPS core-level shifts at a defect", "host": "wurtzite AlN", "formula": "AlN", "space_group": "P6_3mc", "defect": "Mg on a site of Al next to an interstitial H", "symbol": "Mg_Al–H_i(0)", "charge": 0, "series": ["Core-level shifts of Mg in wurtzite AlN", "Core-level shifts of the host's atoms around a guest on a site of Al next to an interstitial H in wurtzite AlN"], "method": "Every value is calculated by DFT, and not measured, in the plane-wave PAW program VASP 6.6.1. The cell has 160 sites, on a lattice from r²SCAN in our DFT code, with one mean-value k-point, a cutoff of 410 eV and the PAW files Al_GW, H, Mg_GW and N. The start is the lowest state of this charge in an earlier search of many sites, shapes and spins, in r²SCAN and HSE06. Its relaxation is in the meta-GGA r²SCAN, as a closed shell. That state's bonds, charges and core levels are used to choose at most three atoms, within 5.5 Å of the defect. On that structure, r²SCAN, the screened hybrid HSE06 and the GGA PBEsol give each one's binding energy as the difference of two total energies (ΔSCF), without and with a whole core hole. Its electron leaves the cell, the valence electrons relax, and the atoms and the other core electrons are held. The hole has no spin, and there is no spin–orbit coupling. Such an energy holds a constant of the PAW file, so only its shift is given, from a reference in the same supercell. Our own code aligns each cell with the perfect one by its far atoms' core levels, and takes out the potential of a charged defect's images, as Kumagai and Oba's point charges (Phys. Rev. B 89, 195205) in the crystal's calculated static permittivity. Bader charges are from critic2, with the smooth valence density summed in the whole density's basins, so they can differ from all-electron ones. The warm-ups start from neutral atoms' density, which in a charged cell draws a harmless warning from VASP's mixer (BRMIX).", "definitions": "A positive shift is to a higher binding energy. It's that between two peaks of one sample, with one Fermi level, in the limit of few defects. A defect that moves the Fermi level also moves all the peaks together, which isn't counted. A charged defect's own potential is counted, with no screening by free carriers or by a nearby defect of the other sign. The initial-state part is from the Kohn–Sham core level in the ground state, and the screening part is the rest, which is negative where the electrons screen the hole better than at the reference. The final state is the one that an SCF with a closed shell reached, and there are no satellites, widths or intensities. Few atoms lie beside a dilute defect, so a shift doesn't show that its peak could be seen. A small v is a vacancy.", "lab_check": "This method missed its lab check, whose mark was a mean miss of 25%. On 36 shifts of a host's atom with one or two known bonds changed, r²SCAN's mean miss was 0.63 eV, or 56% of the measured shifts' mean size (59% in HSE06 and 52% in PBEsol). Of the 34 that were measured at 0.3 eV or more, it gave 33 the right sign and 1 almost no shift, but it gave the smaller shift of Si–H in silicon the wrong sign. All are lines of O, C, Si, Ge or As, so no metal's line was checked, and none was measured at a lone defect in a bulk crystal. They are of the same bond at a surface, at an interface or in a film, where its strain, screening and charge differ. Our shift was too large in 13 of the 14 where our defect was charged (mostly O–H), and too small in 15 of the 22 where it was neutral. On 6 shifts between two forms of a guest, mostly in heavily doped or implanted samples, r²SCAN's mean miss was 2.55 eV (89%), with every sign right. Most of that miss is from two shifts in SiO₂ between forms of opposite charge, which it made about 2.5 times too large.", "known_error": "In our tests in r²SCAN, a cell about twice as large moved 35 shifts at 16 charged defects by a mean 0.02 eV (1.5% of their mean size) and at most 0.08, and 12 shifts at 6 neutral ones by a mean 0.04 eV (6%) and at most 0.15, at a deep defect in silicon. A cutoff of 600 eV with harder PAW files for the light elements moved 20 shifts by a mean 0.01 eV (0.7%). Like atoms' core levels in the perfect cells differ by up to 0.04 eV, and mostly by under 0.01, so a shift of under 0.1 eV means little. Searching 61 defects again, with three times the random moves, found a lower state at 7 of their 183 stable charges (4%).", "notes": ["H has no core level.", "In our test on one pair of gas molecules, the frozen core of this PAW file for Mg made the Mg 2p shift 13% larger than all-electron ΔSCF's in PySCF."], "lines": [{"line": "Mg 2p", "atom": "Mg1", "which": "the defect's own Mg", "neighbours_in_r²SCAN": "4 N at 2.01 to 2.13 Å", "Bader_charge_in_r²SCAN_e": 1.62, "against": "the line of Mg_Al(-1) in the same crystal", "shift_eV": {"r²SCAN": 1.3, "HSE06": 1.31, "PBEsol": 1.23}, "agreement_between_methods": "The three methods agree on the sign. They span 0.08 eV, or 6% of their mean size.", "parts_in_r²SCAN_eV": {"initial_state": 1.21, "screening": 0.09}, "alignment_and_images_included_in_r²SCAN_eV": 0.43, "reference_sites_in_r²SCAN": [{"neighbours": "4 N at 2.02 to 2.05 Å", "Bader_charge_e": 1.61}]}, {"line": "N 1s", "atom": "N3", "which": "an N that is bonded to H, and is on or near a site of its own, 1.0 Å from the nearest part of the defect", "neighbours_in_r²SCAN": "1 H at 1.03 Å, 3 Al at 1.95 to 1.96 Å and 1 Mg at 2.13 Å", "Bader_charge_in_r²SCAN_e": -2.09, "against": "the line of N in the perfect crystal", "shift_eV": {"r²SCAN": 1.58, "HSE06": 1.55, "PBEsol": 1.42}, "agreement_between_methods": "The three methods agree on the sign. They span 0.16 eV, or 11% of their mean size.", "parts_in_r²SCAN_eV": {"initial_state": 1.31, "screening": 0.27}, "alignment_and_images_included_in_r²SCAN_eV": 0.0, "reference_sites_in_r²SCAN": [{"neighbours": "4 Al at 1.89 to 1.90 Å", "Bader_charge_e": -2.4}]}, {"line": "N 1s", "atom": "N7", "which": "of the N at and around the defect, the one with the largest negative initial-state shift, which is on or near a site of its own, 2.0 Å from the nearest part of the defect", "neighbours_in_r²SCAN": "3 Al at 1.84 to 1.85 Å and 1 Mg at 2.01 Å", "Bader_charge_in_r²SCAN_e": -2.37, "against": "the line of N in the perfect crystal", "shift_eV": {"r²SCAN": -0.66, "HSE06": -0.67, "PBEsol": -0.63}, "agreement_between_methods": "The three methods agree on the sign. They span 0.04 eV, or 6% of their mean size.", "parts_in_r²SCAN_eV": {"initial_state": -0.65, "screening": -0.01}, "alignment_and_images_included_in_r²SCAN_eV": 0.0, "reference_sites_in_r²SCAN": [{"neighbours": "4 Al at 1.89 to 1.90 Å", "Bader_charge_e": -2.4}]}], "structure_in_r²SCAN": {"shape": "One Mg lies on a 4-fold site of Al, with 4 N at 2.01 to 2.13 Å. One H lies between the sites, with 1 N at 1.03 Å. Those two atoms are 3.17 Å apart.", "largest_force_eV_per_Å": 0.03, "triplet_above_the_closed_shell_at_this_structure_and_k_point_eV": 5.58, "nearest_and_most_shifted_atoms": {"columns": "atom, x, y and z (Å from the defect's middle), Bader charge (e), and initial-state shift (eV; Al 2p, Mg 2p and N 1s) from its own site in the perfect crystal, or for one of the defect's own atoms from its reference", "rows": ["Mg1 1.308 0.752 0.483 +1.62 +1.21", "H2 -1.308 -0.752 -0.483 +0.39 –", "N3 -0.450 -0.263 -0.175 -2.09 +1.31", "Al4 -1.867 0.844 0.573 +2.40 +0.40", "Al5 -0.202 -2.044 0.569 +2.40 +0.41", "N6 2.959 -0.212 -0.120 -2.37 -0.65", "N7 1.298 2.665 -0.118 -2.37 -0.65", "N8 1.295 0.745 2.516 -2.37 -0.53", "Al9 -0.216 -0.129 -2.119 +2.40 +0.37", "N10 -3.341 -0.132 -0.078 -2.39 +0.22", "N11 -1.787 -2.833 -0.079 -2.39 +0.23", "Al12 -3.353 -1.937 0.522 +2.40 +0.17", "Al13 -3.352 -0.130 -1.992 +2.40 +0.15", "Al14 -1.787 -2.844 -1.994 +2.40 +0.15", "N15 -1.793 0.765 -2.587 -2.40 +0.12", "N16 -0.230 -1.943 -2.589 -2.40 +0.12"]}, "references": {"Mg_Al(-1)": "One Mg lies on a 4-fold site of Al, with 4 N at 2.02 to 2.05 Å."}, "primitive_cell_Å": ["3.1071 0.0000 0.0000", "-1.5536 2.6908 0.0000", "0.0000 0.0000 4.9789"], "supercell_matrix": [[-4, 0, 0], [1, -2, 2], [2, 5, 0]], "nearest_image_Å": 12.4}, "run_times": ["r²SCAN relaxation in VASP, with core levels and a triplet's single point, 2 runs (160 to 161 atoms): 469 to 474 s each on 16 vCPUs (AMD EPYC).", "r²SCAN relaxation of the perfect cell in VASP, with core levels (160 atoms): 205 s on 16 vCPUs (AMD EPYC).", "r²SCAN single point in VASP, and its Bader charges in critic2, 3 runs (160 to 161 atoms): 245 to 282 s each on 16 vCPUs (AMD EPYC, Intel Xeon).", "r²SCAN single points without a core hole and with each, in VASP, from a semilocal warm-up, 3 runs (160 to 161 atoms): 313 to 1,331 s each on 16 vCPUs (AMD EPYC).", "HSE06 single point without a core hole, in VASP, from a semilocal warm-up, 3 runs (160 to 161 atoms): 527 to 627 s each on 16 vCPUs (AMD EPYC, Intel Xeon).", "HSE06 single point with a core hole, in VASP, from a semilocal warm-up, 5 runs (160 to 161 atoms): 400 to 644 s each on 16 vCPUs (AMD EPYC).", "PBEsol single points without a core hole and with each, in VASP, from a semilocal warm-up, 3 runs (160 to 161 atoms): 100 to 391 s each on 16 vCPUs (AMD EPYC, Intel Xeon).", "PBEsol single point without a core hole, in VASP, from a semilocal warm-up (160 atoms): 59 s on 16 vCPUs (Intel Xeon)."]}